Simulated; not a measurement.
{"formula": "TlHgInI2", "space_group": "P2_1/m", "property": "Bader charges", "method": {"name": "r²SCAN+rVV10, with Bader's analysis of the density", "program": "our DFT code", "known_error": "In our tests on over 100 crystals, our DFT code's and VASP's mean charges of an element differed by 0.01 e in the median, and by about 0.3 e at most, in perchlorates, where our DFT code's match a calculation with all the electrons."}, "notes": ["A Bader charge is not an oxidation state: in a salt it's usually smaller, and in an alloy it also counts how the atoms share the space.", "Our own script averages the atoms' charges, and gives any maximum of the density on a bond between two like atoms of a non-metal or metalloid to those atoms.", "The values leave out spin–orbit coupling.", "The remaining notes are on the crystal's structure and ground state.", "Without spin–orbit coupling, the gap in r²SCAN+rVV10 of a halide of Tl or Pb is typically about 10% too narrow.", "With spin–orbit coupling a gap in r²SCAN+rVV10 is usually too narrow, so it needn't be nearer the real one than the gap without."], "caution": "The crystal's structure or ground state is in some doubt; see the notes after the results.", "structure": {"cell": {"a": 8.931, "b": 4.965, "c": 8.602, "beta": 112.62}, "sites": [["Tl", "2e", 0.1319, 0.25, 0.1237], ["Hg", "2e", 0.4937, 0.25, 0.3825], ["In", "2e", 0.2974, 0.25, 0.6996], ["I", "2e", 0.698, 0.25, 0.0436], ["I", "2e", 0.9037, 0.25, 0.6289]], "relaxed_in": "r²SCAN+rVV10", "starting_structure": "a calculated one from the Alexandria database"}, "values": {"mean_charges_e": {"Tl": 0.53, "Hg": -0.05, "In": 0.65, "I": -0.57}, "mean_basin_volumes_Å3": {"Tl": 29.0, "Hg": 32.0, "In": 27.7, "I": 43.7}}, "ground_state": {"method": "r²SCAN+rVV10", "program": "our DFT code", "energy_above_hull_meV_per_atom": 43, "magnetic_order": "none"}, "notes_on_the_results": {"notes": ["The remaining notes are on the crystal's structure and ground state.", "The crystal's relaxation moved far from the starting structure."]}, "run_times": {"this_property": ["Our DFT code, r²SCAN+rVV10 single point with Bader charges (10 atoms, 120 k-points): 18 s on 16 vCPUs (Intel Xeon)."]}}